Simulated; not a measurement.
{"material": "amorphous SiO₂/largely crystalline HfO₂ with an oxide layer of 50% Po and 50% Ti", "family": "dipole layers between amorphous silica and largely crystalline hafnia", "design": {"dopant": "Po", "codopant": "Ti", "share": 50}, "added_cations_1e14_per_cm2": {"Po": 3.63, "Ti": 3.63}, "method": "Learned potentials made this structure. NEP89 quenched the two films, and PET-MAD relaxed them, and then, with every mass set to 25 u, melted the middle of the stack at 5000 K, held it at 3200 K for 4.5 ps, cooled it to 1400 K in 9 ps and then to 100 K, and relaxed it. r²SCAN at 500 eV (PAW, Γ point, dipole correction) then relaxed it for up to 12 steps, towards 0.12 eV/Å. Atoms tagged 0 stayed where the potentials put them, and those tagged 2 moved as one body. The undoped stacks' and crystalline oxides' values were calculated beforehand in the DFT code, with the same PAW files. A threshold shift is the vacuum step of a blank, which is the same stack with a layer of HfO₂, less this stack's.", "check_against_measurements": "This method missed its check: for six elements, differences between mean shifts were 0.32 V off, where 0.25 was allowed and predicting no change gives 0.44. That supports a large change's direction, and not its size. The other quantities are unchecked. No measured shift was compared for Po. Measured with Ti alone, in other stacks: about +0.25 V for 1 nm of its oxide (Maeng et al., Applied Physics Letters 96, 082905, 2010).", "limits": "There is no silicon channel, gate metal or fixed charge, and the layer was put at the interface by hand. The potentials have no explicit long-range electrostatics. PET-MAD's energies favour large dipoles more than r²SCAN's do, so it probably exaggerates differences between layers. The slab's free faces can set its gap. The melt's height is fixed by an assumed volume for each oxide, which the added thickness mostly repeats.", "note": "This is one small glass. Its step scatters from glass to glass by 0.6 to 1.2 V, depending on the layer, so only the mean of many is a prediction. A state's shares are as the DFT code divides it among the atoms, and another division would give other shares.", "zero_of_the_shifts": "The blank only adds HfO₂ to HfO₂, which should shift nothing, yet its vacuum step lies 0.26 ± 0.05 V from that of the stack with no layer, for an unknown cause. So the zero of these shifts is unsure by about that much, and those from the blank were mostly more negative than the measured ones.", "threshold_shift_of_all_cells_V": {"mean": -0.823, "standard_error": 0.069, "cells": 125, "mean_from_the_stack_with_no_layer": -0.55}, "r2SCAN": {"vacuum_step_hafnia_less_silica_eV": -0.477, "slab_gap_eV": 3.254, "highest_filled_state_shares": {"O": 0.95, "Si": 0.0, "Hf": 0.05, "Po": 0.0, "Ti": 0.0}, "lowest_empty_state_shares": {"O": 0.42, "Si": 0.01, "Hf": 0.04, "Po": 0.41, "Ti": 0.12}, "threshold_shift_V": -1.116, "largest_force_left_eV_per_angstrom": 0.081, "dopants": {"Po": {"effective_coordination_number": 3.85, "oxygen_bond_angstrom": 2.078, "share_of_its_oxygens_on_Si": 0.19, "share_of_its_oxygens_on_Hf": 0.69}, "Ti": {"effective_coordination_number": 4.14, "oxygen_bond_angstrom": 1.859, "share_of_its_oxygens_on_Si": 0.18, "share_of_its_oxygens_on_Hf": 0.65}}, "Si_O_Si_bridges": 45, "oxygens_on_one_Si": 6, "O_O_bonds": 0}, "structure_from_the_learned_potentials": {"cell_angstrom": [10.5, 10.5, 29.0], "elements": "O O O Si O O Si O O Si Si Si O O Si Si O Si O Si O Si Si Si O O Si O Si O O O Si Si O O Si O O Si O O Si O O O O O O O O O O Si O Si Si O O Si O O O O O O O O Si O O O O O O O Hf Hf Hf Hf Hf Hf O Hf O Hf O O O O Hf O Hf O O O Hf O O Hf O O O O O O Hf Hf O O O O Hf Hf O O O O O O O O O O Hf O O O O O Hf Hf Hf Hf O Hf O Hf O O O O O Hf Po Po O O O O O O Po Ti Ti O O Ti O Po O O O Ti O O O O", "tags": "100100001000001110111101111100100010100001000010111100110001100001110101211222212111111212221122221122111111212121212111212221212211222212121221111111111111111111111111", "positions_angstrom": [[1.076, 10.2, 12.693], [1.394, 6.51, 7.35], [8.62, 4.161, 5.093], [0.265, 6.127, 11.007], [8.257, 10.079, 8.632], [5.277, 7.773, 5.564], [3.845, 8.242, 6.132], [9.301, 0.424, 6.531], [4.974, 8.426, 10.019], [4.896, 7.31, 8.843], [1.675, 0.043, 8.718], [8.517, 4.153, 8.221], [9.757, 8.275, 7.264], [2.667, 0.768, 7.681], [8.233, 9.97, 10.262], [6.263, 0.438, 12.281], [5.314, 1.771, 12.079], [6.628, 7.547, 6.418], [4.484, 5.914, 9.604], [2.359, 10.458, 11.779], [4.003, 2.087, 9.804], [8.514, 7.844, 12.3], [4.367, 3.67, 6.135], [4.654, 8.408, 11.62], [9.653, 10.498, 10.918], [9.454, 6.638, 11.828], [7.21, 3.861, 10.582], [1.357, 5.999, 12.238], [2.022, 5.938, 5.968], [6.277, 7.185, 7.985], [7.971, 8.482, 10.877], [3.202, 4.806, 6.001], [3.911, 0.792, 6.671], [8.727, 9.536, 7.182], [6.416, 2.826, 9.574], [3.847, 7.892, 7.736], [9.97, 10.433, 12.539], [3.892, 2.138, 5.713], [4.679, 3.568, 7.725], [0.535, 7.675, 8.071], [0.061, 2.708, 6.262], [8.184, 3.142, 11.663], [7.195, 4.681, 5.763], [7.486, 8.92, 6.351], [1.434, 8.998, 8.314], [0.747, 5.16, 5.251], [6.27, 3.611, 18.137], [3.81, 9.864, 5.89], [0.332, 7.06, 9.624], [7.122, 0.45, 10.897], [5.694, 9.406, 12.342], [3.244, 0.788, 16.792], [7.202, 4.192, 7.301], [10.064, 4.243, 5.912], [6.224, 4.87, 11.356], [4.719, 5.429, 11.165], [5.148, 2.332, 8.653], [7.341, 6.294, 5.702], [0.371, 0.977, 8.517], [4.024, 2.437, 11.381], [2.09, 0.121, 10.231], [2.702, 7.331, 5.378], [9.688, 4.899, 7.364], [8.979, 2.593, 8.337], [5.714, 4.137, 5.285], [0.088, 4.576, 10.539], [2.838, 1.535, 12.155], [8.116, 4.8, 9.616], [9.943, 1.676, 7.386], [4.569, 6.816, 12.036], [5.21, 1.019, 7.667], [3.263, 9.158, 11.974], [9.858, 0.936, 23.907], [5.845, 7.226, 18.976], [10.113, 7.289, 19.196], [1.108, 3.329, 21.891], [2.861, 4.746, 22.373], [1.108, 2.084, 23.479], [8.114, 7.328, 23.482], [8.038, 3.813, 19.429], [6.36, 4.748, 22.372], [6.437, 0.626, 18.627], [3.829, 7.387, 16.703], [9.846, 0.689, 18.419], [10.185, 5.053, 15.595], [2.795, 0.819, 18.739], [9.668, 1.323, 13.278], [8.12, 8.578, 21.9], [6.574, 5.903, 15.875], [1.11, 5.857, 22.092], [9.861, 9.993, 22.385], [1.112, 8.578, 21.899], [9.498, 3.088, 15.693], [9.859, 4.414, 20.208], [9.864, 8.625, 23.862], [2.86, 8.627, 23.855], [8.11, 2.082, 23.477], [2.858, 3.379, 23.848], [8.19, 9.798, 18.156], [6.072, 5.619, 17.733], [9.859, 3.378, 23.853], [4.609, 0.608, 22.088], [0.77, 1.718, 19.369], [1.214, 5.044, 18.093], [8.019, 5.728, 18.488], [2.909, 4.576, 20.35], [4.507, 8.396, 19.764], [1.234, 3.729, 19.634], [4.612, 5.861, 22.084], [4.83, 1.561, 19.422], [6.357, 3.378, 23.843], [10.105, 1.37, 16.568], [2.858, 9.995, 22.381], [4.334, 9.295, 16.213], [2.865, 6.184, 23.901], [6.307, 4.563, 20.318], [8.112, 0.605, 22.093], [9.792, 9.707, 20.211], [1.101, 9.902, 18.218], [2.834, 2.791, 18.644], [2.859, 0.938, 23.904], [8.113, 1.734, 19.13], [1.107, 0.606, 22.094], [4.607, 3.335, 21.889], [6.359, 9.996, 22.381], [6.193, 0.753, 16.66], [6.361, 6.185, 23.9], [4.462, 0.179, 14.549], [8.115, 3.329, 21.891], [8.112, 5.858, 22.089], [9.866, 5.834, 17.484], [4.568, 3.594, 19.529], [4.608, 2.084, 23.473], [4.613, 7.331, 23.479], [9.86, 6.183, 23.905], [9.861, 4.744, 22.377], [2.418, 9.289, 15.338], [1.111, 7.33, 23.483], [4.104, 5.053, 17.971], [6.362, 8.627, 23.853], [2.807, 7.41, 19.457], [4.611, 8.583, 21.897], [6.357, 0.938, 23.901], [1.178, 8.481, 19.703], [8.221, 8.287, 19.616], [10.227, 2.923, 11.799], [1.091, 7.246, 17.066], [6.119, 8.614, 15.663], [6.971, 0.717, 13.689], [2.821, 9.922, 20.276], [4.685, 2.735, 15.012], [7.52, 7.281, 13.422], [0.527, 8.732, 15.798], [0.963, 5.614, 14.113], [7.364, 7.386, 15.269], [9.267, 3.762, 17.592], [2.35, 5.395, 15.297], [2.722, 6.016, 17.038], [0.058, 3.801, 13.603], [3.065, 1.546, 14.92], [7.627, 2.857, 15.296], [6.353, 9.733, 20.194], [8.903, 7.405, 16.34], [6.275, 1.678, 15.107], [3.843, 4.064, 11.563], [0.501, 7.338, 14.337], [9.234, 9.113, 13.094], [4.518, 9.727, 18.227]]}, "structure_after_r2SCAN": {"cell_angstrom": [10.5, 10.5, 29.0], "elements": "O O O Si O O Si O O Si Si Si O O Si Si O Si O Si O Si Si Si O O Si O Si O O O Si Si O O Si O O Si O O Si O O O O O O O O O O Si O Si Si O O Si O O O O O O O O Si O O O O O O O Hf Hf Hf Hf Hf Hf O Hf O Hf O O O O Hf O Hf O O O Hf O O Hf O O O O O O Hf Hf O O O O Hf Hf O O O O O O O O O O Hf O O O O O Hf Hf Hf Hf O Hf O Hf O O O O O Hf Po Po O O O O O O Po Ti Ti O O Ti O Po O O O Ti O O O O", "tags": "100100001000001110111101111100100010100001000010111100110001100001110101211222212111111212221122221122111111212121212111212221212211222212121221111111111111111111111111", "positions_angstrom": [[1.016, 10.225, 12.633], [1.394, 6.51, 7.35], [8.62, 4.161, 5.093], [0.264, 6.148, 10.957], [8.257, 10.079, 8.632], [5.277, 7.773, 5.564], [3.845, 8.242, 6.132], [9.301, 0.424, 6.531], [4.951, 8.431, 10.016], [4.896, 7.31, 8.843], [1.675, 0.043, 8.718], [8.517, 4.153, 8.221], [9.757, 8.275, 7.264], [2.667, 0.768, 7.681], [8.205, 9.986, 10.234], [6.209, 0.466, 12.218], [5.281, 1.813, 11.984], [6.628, 7.547, 6.418], [4.473, 5.919, 9.595], [2.336, 10.466, 11.779], [3.958, 2.108, 9.751], [8.501, 7.866, 12.218], [4.367, 3.67, 6.135], [4.622, 8.417, 11.614], [9.604, 10.562, 10.869], [9.487, 6.659, 11.844], [7.174, 3.876, 10.572], [1.42, 6.077, 12.102], [2.022, 5.938, 5.968], [6.277, 7.185, 7.985], [7.998, 8.474, 10.782], [3.202, 4.806, 6.001], [3.911, 0.792, 6.671], [8.727, 9.536, 7.182], [6.406, 2.822, 9.566], [3.847, 7.892, 7.736], [9.918, 10.484, 12.479], [3.892, 2.138, 5.713], [4.679, 3.568, 7.725], [0.535, 7.675, 8.071], [0.061, 2.708, 6.262], [8.158, 3.158, 11.64], [7.195, 4.681, 5.763], [7.486, 8.92, 6.351], [1.434, 8.998, 8.314], [0.747, 5.16, 5.251], [6.122, 3.916, 17.849], [3.81, 9.864, 5.89], [0.293, 7.086, 9.596], [7.054, 0.436, 10.827], [5.655, 9.434, 12.321], [3.132, 1.215, 16.488], [7.202, 4.192, 7.301], [10.064, 4.243, 5.912], [6.173, 4.861, 11.35], [4.675, 5.443, 11.162], [5.148, 2.332, 8.653], [7.341, 6.294, 5.702], [0.371, 0.977, 8.517], [3.972, 2.465, 11.316], [2.104, 0.101, 10.222], [2.702, 7.331, 5.378], [9.688, 4.899, 7.364], [8.979, 2.593, 8.337], [5.714, 4.137, 5.285], [0.055, 4.602, 10.493], [2.775, 1.581, 12.085], [8.089, 4.808, 9.607], [9.943, 1.676, 7.386], [4.531, 6.828, 12.031], [5.21, 1.019, 7.667], [3.232, 9.164, 11.984], [9.668, 1.326, 23.554], [5.743, 7.651, 18.684], [9.9, 7.658, 18.906], [0.919, 3.719, 21.538], [2.672, 5.136, 22.019], [0.919, 2.473, 23.126], [7.925, 7.718, 23.129], [7.874, 4.152, 19.158], [6.171, 5.137, 22.018], [6.272, 1.006, 18.336], [3.722, 7.751, 16.451], [9.666, 1.012, 18.148], [10.072, 5.402, 15.332], [2.614, 1.181, 18.404], [9.664, 1.382, 13.201], [7.93, 8.967, 21.546], [6.433, 6.204, 15.675], [0.921, 6.246, 21.739], [9.672, 10.382, 22.032], [0.923, 8.968, 21.546], [9.403, 3.411, 15.455], [9.69, 4.798, 19.874], [9.675, 9.014, 23.508], [2.67, 9.016, 23.502], [7.92, 2.471, 23.124], [2.669, 3.769, 23.494], [7.989, 10.152, 17.848], [5.928, 5.951, 17.528], [9.67, 3.767, 23.499], [4.42, 0.998, 21.735], [0.6, 2.054, 19.052], [1.061, 5.41, 17.819], [7.867, 6.092, 18.242], [2.718, 4.933, 20.015], [4.321, 8.774, 19.433], [1.054, 4.062, 19.327], [4.422, 6.25, 21.731], [4.642, 1.902, 19.114], [6.168, 3.767, 23.49], [9.984, 1.705, 16.304], [2.669, 10.384, 22.028], [4.249, 9.66, 15.909], [2.675, 6.573, 23.547], [6.113, 4.979, 19.959], [7.923, 0.994, 21.74], [9.645, 10.082, 19.864], [0.932, 10.241, 17.848], [2.658, 3.148, 18.327], [2.67, 1.328, 23.55], [7.958, 2.086, 18.834], [0.918, 0.996, 21.741], [4.418, 3.724, 21.535], [6.17, 10.385, 22.027], [6.019, 1.067, 16.364], [6.172, 6.574, 23.546], [4.352, 0.572, 14.263], [7.926, 3.719, 21.538], [7.923, 6.247, 21.735], [9.72, 6.2, 17.246], [4.38, 3.921, 19.252], [4.419, 2.474, 23.12], [4.424, 7.72, 23.125], [9.671, 6.572, 23.551], [9.672, 5.134, 22.023], [2.343, 9.644, 15.104], [0.922, 7.719, 23.13], [3.966, 5.416, 17.753], [6.173, 9.016, 23.499], [2.642, 7.751, 19.098], [4.422, 8.972, 21.543], [6.168, 1.327, 23.548], [0.994, 8.828, 19.345], [8.001, 8.637, 19.295], [10.185, 2.963, 11.737], [0.966, 7.639, 16.858], [6.01, 8.924, 15.373], [6.973, 0.817, 13.573], [2.635, 10.259, 19.921], [4.683, 3.137, 14.71], [7.404, 7.328, 13.235], [0.493, 9.061, 15.52], [0.92, 5.867, 13.988], [7.241, 7.662, 15.057], [9.116, 4.126, 17.324], [2.278, 5.633, 15.172], [2.61, 6.402, 16.87], [0.044, 3.899, 13.487], [3.049, 2.02, 14.674], [7.556, 3.138, 14.981], [6.172, 10.101, 19.865], [8.79, 7.742, 16.084], [6.21, 1.962, 14.818], [3.78, 4.082, 11.525], [0.609, 7.621, 14.118], [9.156, 9.17, 13.024], [4.353, 10.097, 17.907]]}, "run_times": ["melt and quench of 2 cells with the learned potential PET-MAD, 64 runs (168 atoms): 2,137 to 4,847 s each on 4 vCPUs (AMD EPYC, Intel Xeon).", "r²SCAN relaxation, 127 runs (168 atoms): 443 to 2,405 s each on 16 vCPUs (AMD EPYC, Intel Xeon).", "HSE06 single point, 4 runs (168 atoms): 873 to 1,854 s each on 16 vCPUs (AMD EPYC, Intel Xeon)."]}